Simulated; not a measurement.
{"formula": "Sc2Mn2Ge2C", "space_group": "C2/m", "property": "relaxed structure and formation energy", "method": {"name": "r²SCAN", "program": "dft", "known_error": "On magnetic metals in our tests, it missed measured formation enthalpies by 0.08 eV per atom and volumes by 2% on average. Its competing phases and elements may have used any of our builds. Put on one zero, their energies agreed within 0.13 meV per atom in nine of ten, but about one magnetic run in fifty ended in another state."}, "notes": ["A learned potential took the relaxation's first steps, and DFT finished it. No distortion of lower symmetry was looked for, except any that an order of spins or orbitals brings, so the crystal may be unstable against one.", "The hull is built from a list of measured and predicted phases of these elements, in the same method. Most of those were relaxed by a learned potential and then loosely by DFT, which in a few left the potential's cell as it was.", "In our tests the cohesive energies of 22 transition metals missed by 0.4 eV per atom on average, and a compound carries its elements' errors in proportion.", "The states at the Fermi level are averaged over about 0.1 eV.", "r²SCAN can give a metal moments that are too large, or that the real one lacks, and can choose the wrong order."], "structure": {"cell": {"a": 10.614, "b": 3.628, "c": 6.794, "beta": 125.15}, "sites": [["Sc", "4i", 0.439, 0, 0.7258], ["Mn", "4i", 0.1994, 0, 0.0785], ["Ge", "4i", 0.1431, 0, 0.6587], ["C", "2a", 0, 0, 0]], "relaxed_in": "r²SCAN", "before_relaxation": {"source": "a calculated one from the Open Quantum Materials Database", "space_group": "C2/m", "cell": {"a": 10.376, "b": 3.608, "c": 6.673, "beta": 124.37}, "sites": [["Sc", "4i", 0.4391, 0, 0.722], ["Mn", "4i", 0.1985, 0, 0.076], ["Ge", "4i", 0.148, 0, 0.6689], ["C", "2a", 0, 0, 0]]}}, "values": {"formation_energy_eV_per_atom": -0.576, "energy_above_hull_meV_per_atom": 37, "cohesive_energy_eV_per_atom": 4.84, "band_gap_eV": 0.0, "states_at_fermi_level_per_eV_per_atom": 0.43, "unenhanced_sommerfeld_coefficient_mJ_per_K2_per_mol_of_atoms": 1.01, "density_g_per_cm3": 5.54, "volume_Å3_per_atom": 15.28, "magnetic_order": "antiferromagnetic", "kind_of_order_is_decided_in_this_method": true, "net_moment_μB_per_formula_unit": 0.0, "dimensions_of_bonding": 3, "is_polar": false, "nearest_neighbours_Å": {"Mn–C": 1.86, "Sc–C": 2.41, "Mn–Ge": 2.42}, "neighbours": {"Sc": "2 C at 2.41 Å (98° apart), 5 Ge (2 at 2.87, 1 at 2.90 and 2 at 3.05 Å), 5 Mn (2 at 3.01, 2 at 3.08 and 1 at 3.26 Å) and 1 Sc at 3.16 Å", "Mn": "1 C at 1.86 Å, 3 Ge (2 at 2.42 and 1 at 2.56 Å), 2 Mn at 2.63 Å and 5 Sc (2 at 3.01, 2 at 3.08 and 1 at 3.26 Å)", "Ge": "3 Mn (2 at 2.42 and 1 at 2.56 Å), 1 Ge at 2.52 Å and 5 Sc (2 at 2.87, 1 at 2.90 and 2 at 3.05 Å)", "C": "2 Mn at 1.86 Å (180° apart) and 4 Sc at 2.41 Å [CMn₂Sc₄ octahedron, angles 82 to 98°]"}, "lowest_mixture_of_other_formulas": [{"formula": "ScMnGe", "space_group": "Pnma", "share_of_atoms": 0.857, "formation_energy_eV_per_atom": -0.687, "structure_is_by_analogy": true}, {"formula": "C", "share_of_atoms": 0.143}], "energy_above_that_mixture_meV_per_atom": 13}, "notes_on_the_results": {"notes": ["The formation energy is relative to hcp Sc (ferromagnetic in r²SCAN, unlike the real metal; the moments lower that metal by about 40 meV per Sc atom), antiferromagnetic δ-Mn (lower in r²SCAN than its usual form), diamond Ge and graphite.", "The crystal lies 37 meV per atom above another structure of this formula, one from Alexandria in space group I4/mmm. That structure has a formation energy of −0.613 eV per atom and 15.7 Å³ per atom, and is listed with 7 atoms in its primitive cell. On its own mesh of k-points, that structure's gap is zero in r²SCAN."]}, "run_times": {"relaxation_and_ground_state": ["The learned potential PET-OMat, first guess at the structure, which DFT may not use (7 atoms): 9 s on 4 vCPUs (Intel Xeon).", "r²SCAN single point, 3 runs (7 atoms): from 11 s (108 k-points, spin-polarised) to 16 s (450 k-points, light settings) on 4 vCPUs (AMD EPYC), summing to 40 s.", "r²SCAN single point, 32 runs (spin-polarised): from 7 s (7 atoms, 450 k-points, light settings) to 35 s (7 atoms, 882 k-points) on 16 vCPUs (AMD EPYC), summing to 8.5 min.", "r²SCAN relaxation, 7 runs (spin-polarised): from 20 s (7 atoms, 432 k-points, 6 steps) to 52 s (14 atoms, 168 k-points, 17 steps) on 16 vCPUs (AMD EPYC), summing to 3.2 min.", "r²SCAN single point with band energies (7 atoms, 882 k-points, bands at 516 k-points, spin-polarised): 52 s on 16 vCPUs (AMD EPYC).", "Together these used 3.4 vCPU-hours."]}}